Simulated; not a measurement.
{"formula": "Gd3CCl3", "space_group": "I4_132", "property": "magnetic ordering temperature, exchange couplings and magnons", "method": {"name": "r²SCAN linear response, with a classical Monte Carlo", "program": "The DFT code and UppASD 6.0.2"}, "notes": ["These values belong to the calculated collinear order, which may well not be the real one, and another order would have others.", "The spins are turned slightly, with all the electrons free to relax, and the energy is mapped on E = −Σ J e·e over pairs of unit vectors, so a positive J favours parallel spins.", "The model leaves out anisotropy, which can hold a collinear order against a small gain.", "The Curie–Weiss temperature is much rougher than an ordering temperature, and can have the wrong sign where couplings compete.", "A coupling's neighbours are the number of such pairs that an atom of its first site has, on average.", "The remaining notes are on the crystal's structure and ground state.", "Without a U, r²SCAN can turn an insulating oxide or halide with moments into a metal.", "r²SCAN can choose the wrong magnetic order in a metal."], "caution": "Some of these results are doubtful; see the notes after them.", "structure": {"cell": {"a": 10.79}, "sites": [["Gd", "24g", 0.125, 0.1073, 0.3573], ["C", "8a", 0.125, 0.125, 0.125], ["Cl", "24h", 0.125, 0.3823, 0.8677]], "relaxed_in": "r²SCAN", "starting_structure": "a measured one from the Crystallography Open Database"}, "values": {"curie_temperature_K": null, "mean_field_temperature_K": null, "curie_weiss_temperature_K": -19, "model_keeps_the_order": false, "magnon_bandwidth_meV": null, "mean_spins_with_what_they_induce_μB": {"Gd": 7.25}, "chief_couplings": [{"pair": "Gd–Gd", "distance_Å": 3.27, "neighbours": 0.5, "spins": "parallel", "J_meV": 19.9}, {"pair": "Gd–Gd", "distance_Å": 3.27, "neighbours": 0.5, "spins": "parallel", "J_meV": 10.8}, {"pair": "Gd–Gd", "distance_Å": 3.56, "neighbours": 0.5, "spins": "parallel", "J_meV": 2.7}, {"pair": "Gd–Gd", "distance_Å": 3.56, "neighbours": 1.5, "spins": "67% opposed", "J_meV": 1.1}, {"pair": "Gd–Gd", "distance_Å": 3.69, "neighbours": 4, "spins": "half opposed", "J_meV": {"from": -1.1, "to": 0.4}}, {"pair": "Gd–Gd", "distance_Å": 4.09, "neighbours": 2, "spins": "opposed", "J_meV": -3.8}, {"pair": "Gd–Gd", "distance_Å": 6.46, "neighbours": 6, "spins": "83% opposed", "J_meV": {"from": -3.1, "to": -1.5}}, {"pair": "Gd–Gd", "distance_Å": 6.53, "neighbours": 4, "spins": "half opposed", "J_meV": {"from": -2.4, "to": -1.2}}, {"pair": "Gd–Gd", "distance_Å": 8.17, "neighbours": 1, "spins": "opposed", "J_meV": -2.7}, {"pair": "Gd–Gd", "distance_Å": 8.17, "neighbours": 1, "spins": "opposed", "J_meV": -1.3}]}, "ground_state": {"method": "r²SCAN", "program": "dft", "energy_above_hull_meV_per_atom": 0, "magnetic_order": "ferrimagnetic"}, "notes_on_the_results": {"notes": ["An oxide or a halide without a gap is often a false metal, whose couplings can be far from the real crystal's.", "In this calculation it is a metal. The moment on C (0.15 μB) counts as induced, and not as a spin. Induced moments are by Hirshfeld's partitioning.", "All of one atom's couplings add up to: Gd +42.5 meV. In such a sum each counts as positive where it favours this order. The model fades them out between 12 and 24 Å, and each sum is of the faded ones, though the chief couplings are given whole. Couplings that aren't listed change these sums markedly. Pairs that the crystal's symmetry relates have different couplings in this order, which no Heisenberg model on a rigid lattice would give. One cause may be that the order strains the cell, so that the pairs' lengths differ from those listed by up to 0.05 Å. The couplings are therefore averaged, and then add up to: Gd +37.1 meV. In the model, parallel spins lie 21 meV per spin above this order, with the structure held.", "Cooled in UppASD, the model ends in a spiral or canted state, 0.81 meV per spin below this order. That gain is 4.2% of the cooled state's energy. In that state the Gd–Gd pairs at 6.46 Å that are opposed in this order have a mean cosine of −0.37, and the Gd–Gd pairs at 6.53 Å that are parallel in this order have a mean cosine of −0.76. That is for the averaged couplings. With those that were calculated, a small turn lowers this order's energy.", "In a classical Monte Carlo (UppASD) the cooled state orders at 58 K, against 147 K in mean field. Since that state isn't the collinear order that was calculated, neither of its temperatures is given as a value. Couplings from small turns may not hold so far from the calculated order, so they suggest only that turning some spins would lower it. Many other orders have almost the same energy, and the order in which the simulated sample began may only be frozen in, so the Monte Carlo's figure is an upper bound.", "The response is on a k-mesh of 175 points, with a smearing of 0.1 eV.", "A metal's distant couplings converge slowly. In our test on 142 metals of up to 16 atoms, by the force theorem, a k-mesh 1.5 times as fine, with the couplings faded out by 36 Å, changed the mean-field temperature by a median 1%. It changed those stiffnesses and magnon speeds that we would give as values by a median 3%, and one in ten by over 14%, and it reversed the order's stability against small turns in 9 of the metals.", "The remaining notes are on the crystal's structure and ground state.", "Learned potentials relaxed some other structures of this formula and put them higher, and DFT didn't calculate them, so one may still be lower.", "Its opposed Gd moments are equal, as in an antiferromagnet, and it counts as ferrimagnetic only because the cell that was calculated lacks the symmetry that relates their sites in the structure that is given.", "In its magnetic order, a distortion shifts atoms by up to 0.03 Å, which is averaged out in the structure that is given."]}, "run_times": {"this_property": ["r²SCAN single point (28 atoms, 3×3×3 k-mesh, spin-polarised, light settings): 41 s on 4 vCPUs (AMD EPYC).", "r²SCAN single point with exchange couplings (28 atoms, 175 k-points, spin-polarised): 33 min on 60 vCPUs (Intel Xeon).", "UppASD, classical Heisenberg Monte Carlo temperature scan with the model's ground state (12 spins and 6,624 couplings per cell, supercells of some thousands of spins): 25 min on 2 vCPUs (Intel Xeon).", "Together these used 33 vCPU-hours."]}}